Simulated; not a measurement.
{"formula": "MgCoO3", "space_group": "Pnma", "property": "electric field gradients and quadrupole couplings", "method": {"name": "r²SCAN+U (U = 2.3 eV on Co)", "program": "dft", "known_error": "In our tests on 74 crystals, none a known magnet or with a U, 83 quadrupole couplings lay typically 10% from the measured ones, but small ones can be far off, and in four salts with nearly degenerate d orbitals Fe's Mössbauer splittings were mostly 1.6 to 3 times too large."}, "notes": ["The gradients are for atoms at rest. Vzz is the tensor's principal value of largest size. A coupling is the size of eQVzz/h, for the isotope's tabulated quadrupole moment Q (Stone, IAEA, INDC(NDS)-0833, 2021). A site's number counts its element's sites in the structure's order.", "The gradients are those of the magnetic state, whose order, uneven filling of the orbitals or slight distortion can give a site a gradient or an asymmetry that the structure's symmetry forbids. Where it makes a site's atoms differ, the largest is given. An NQR line leaves out the hyperfine field of that order, which would split it.", "The remaining notes are on the crystal's structure and ground state.", "In our tests on oxides, the gap in r²SCAN with a U missed measured ones by 0.5 eV on average, and was about as often too wide as too narrow.", "r²SCAN+U can choose the wrong magnetic order, or give one to a crystal that really has none."], "caution": "The crystal's structure or ground state is in some doubt; see the notes after the results.", "structure": {"cell": {"a": 5.125, "b": 7.069, "c": 4.855}, "sites": [["Mg", "4c", 0.0719, 0.25, 0.4782], ["Co", "4a", 0, 0, 0], ["O", "4c", 0.448, 0.25, 0.6272], ["O", "8d", 0.1894, 0.5655, 0.6907]], "relaxed_in": "r²SCAN+U (U = 2.3 eV on Co)", "starting_structure": "a calculated one from the Alexandria database"}, "values": {"sites": {"Mg": {"Vzz_1e21_V_per_m2": -1.52, "asymmetry": 0.59, "isotope": "25Mg", "quadrupole_coupling_size_MHz": 7.33, "highest_NQR_line_MHz": 2.07}, "Co": {"Vzz_1e21_V_per_m2": -13.7, "asymmetry": 0.33, "Vzz_axis": "at 81° to its shortest bond (to O)", "isotope": "59Co", "quadrupole_coupling_size_MHz": 139, "highest_NQR_line_MHz": 29.4}, "O1": {"Vzz_1e21_V_per_m2": 11.8, "asymmetry": 0.54, "isotope": "17O", "quadrupole_coupling_size_MHz": 7.32, "highest_NQR_line_MHz": 2.09}, "O2": {"Vzz_1e21_V_per_m2": 11.6, "asymmetry": 0.24, "isotope": "17O", "quadrupole_coupling_size_MHz": 7.16, "highest_NQR_line_MHz": 2.12}}}, "ground_state": {"method": "r²SCAN+U", "program": "dft", "energy_above_hull_meV_per_atom": 170, "magnetic_order": "ferromagnetic"}, "notes_on_the_results": {"notes": ["By Löwdin's projections, Co's d orbitals hold 7.10 electrons, and dxy + dx²−y² − (dxz + dyz)/2 − dz² is −0.49, with z along the axis of Vzz. These counts move charge from anions to cations, so they compare only between sites with like neighbours, and to about 0.03 electron. A positive imbalance makes Vzz more positive, but uneven p orbitals, which aren't counted, often outweigh it.", "The remaining notes are on the crystal's structure and ground state.", "Another structure of this formula, one from the Materials Project in space group P-1, lies 72 meV per atom below the crystal.", "The electrons with a U may settle in several states, and this is the lowest that a search found in this cell."]}, "run_times": {"this_property": ["r²SCAN+U single point with electric field gradients (20 atoms, 216 k-points, spin-polarised): 32 s on 16 vCPUs (AMD EPYC).", "r²SCAN+U single point (20 atoms, 216 k-points, spin-polarised): 35 s on 16 vCPUs (AMD EPYC).", "Together these used 18 vCPU-minutes."]}}